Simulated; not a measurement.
{"step": "AlHBr* → AlBr* + H*", "face": "γ-TiAl(110)", "about": "Part of a network of reactions for the thermal atomic layer deposition of TiAl on itself. The slab was cut from the crystal at rev-vdW-DF2's lattice (a = 2.808, c = 4.064 Å), and is 8.4 Å thick, with its lowest 57% of atoms held and Al outermost. Its indices are those of the usual four-atom cell, whose a is √2 times that one. In rev-vdW-DF2 it had the lowest surface energy, by only 1 to 3%, of 8 endings of 5 low-index faces that aren't polar, each in its smallest cell, at chemical potentials midway between those of the film's equilibria with its two neighbouring solids. In rev-vdW-DF2's tests of this slab with Cl, CO and an adatom, a finer k-mesh than the energies' moved an energy of adsorption by up to 0.02 eV (1.3%), a wider cell (where the site was the same) by 0.02 eV (1.4%), and more held layers by 0.09 eV (6.0%), where the percentages are of those energies' mean size. The film is taken to be this form of the crystal, though it may grow in another, or be amorphous. The clean slab has no moment in rev-vdW-DF2, but r²SCAN+rVV10 has a magnetic state that is 5 meV an atom lower, which isn't used.", "method": "Plane-wave PAW DFT in our DFT code. rev-vdW-DF2 made the structures and vibrations, from starts that learned potentials proposed, and r²SCAN+rVV10, optB88-vdW and RPBE are single points on those structures. optB88-vdW is close kin to rev-vdW-DF2, so their agreement shows little, and RPBE has no dispersion, so it binds large fragments too weakly. A star marks what is adsorbed. Each fragment is alone in its cell on a clean face, where a film that grows is crowded and rough. Energies are electronic, with no zero-point energy unless they say so. The slab is Al48Ti36, with its lowest 48 atoms held, in a cell of 1.37 nm² by 25 Å, with a dipole correction. Its k-mesh is 2×2 shifted for structures and 3×3 for energies, which are extrapolated from a Gaussian smearing of 0.2 eV. Each energy had a search for lower electronic states. rev-vdW-DF2's also tested for a magnet, and the other methods have spin only where it found one. Wavenumbers are with the slab held still, so by the reduced mass the stretch of a bond to one of its atoms is too low, by up to about half where that atom is much the lighter. Reactants and products are each at their lowest found, and apart, from runs that aren't among those timed here. Atoms count as bonded within 1.22 times the sum of their covalent radii plus 0.1 Å, and hollows of different stacking aren't told apart.", "search": "The learned potential PET-MAD began 18 scans and 40 guesses with the bonds half made, and refined the lowest, which it also tried at 24 other places. Another learned potential climbed from 32 copies of the lowest tops. DFT tried 3 of the lowest paths, and a lower one may exist. Moves between sites and conformers are taken to be faster than the step. One calculator jumped between all these structures, which is the likely cause of any warning on its trajectory's energy.", "known_errors": ["Against 15 barriers of small molecules on Ru, Rh, Ir and NiAl, derived from measurements (three are those of functionals that match molecular beams, one of them RPBE), the mean absolute error was 0.41 eV (46% of the mean size) in rev-vdW-DF2, 0.50 (55%) in r²SCAN+rVV10, 0.35 (39%) in optB88-vdW and 0.16 (18%) in RPBE. On average rev-vdW-DF2 put the 7 from the gas 0.56 eV (77%) too low, the 5 splittings on the surface 0.29 eV (31%) too low and the 3 recombinations 0.28 eV (22%) too high. In rev-vdW-DF2, 29 differences between them of over 0.2 eV (0.87 on average) were 58% off, and 86% had the right sign. So rev-vdW-DF2 missed our pass mark (0.2 eV and 25%, with differences under 50% off and 85% right in sign). RPBE met it. Trends between faces are barely tested. No measured case had a halogen, a precursor or a large ligand, or was on Mo or a silicide.", "In all 26 whole reactions that were checked against tabulated enthalpies (of metal halides, carbonyls and RuO₄), all four methods put the way from the gaseous precursor to the film too far uphill, by a mean 1.6 to 1.9 eV a molecule (47% to 57% of the mean size). Their spread doesn't show this error, and how it's shared among the steps is unknown.", "A random 162 steps were searched again on PET-MAD alone, about three times as hard and from another seed. In rev-vdW-DF2 its top was over 0.1 eV lower (about 14% of a typical barrier) in 24, and that much higher in 11. Only 10 of the lower ones were converged saddles that lead to the products, and those were at most 0.5 eV lower.", "As a test of the program alone, VASP made r²SCAN+rVV10 single points on the same structures for 1099 steps of smaller fragments without spin. Its barriers differed from our DFT code's by a mean 0.004 eV (0.6% of their mean size), and by at most 0.03."], "outcome": "In DFT a rough band between a minimum of the reactants and one of the products showed no saddle above both, so the top is the highest minimum on it.", "top_above_the_reactants_eV": {"rev-vdW-DF2": 0.06, "r²SCAN+rVV10": 0.09, "optB88-vdW": 0.1, "RPBE": 0.15, "range": "0.09 eV, of values near zero (0.04 eV without RPBE)"}, "reaction_energy_eV": {"rev-vdW-DF2": -0.51, "r²SCAN+rVV10": -0.55, "optB88-vdW": -0.47, "RPBE": -0.42, "range": "0.13 eV, 27% of their mean size (0.08 eV without RPBE)", "signs": "agree"}, "rates": {"about": "By transition-state theory, at kT/h over the highest in free energy of the top and the two sides, with no tunnelling, diffusion or count of equivalent paths. Where two fragments meet, a constant is per site, and is to be multiplied by both coverages. The adsorbate's atoms vibrate harmonically on a rigid slab, with imaginary modes and those under 50 cm⁻¹ raised to that, which understates the entropy of what is loosely bound.", "°C": [200, 300, 400], "forward": {"rev-vdW-DF2_zero_point_change_to_the_top_eV": -0.03, "rev-vdW-DF2_prefactor_over_the_top_at_300_°C_per_s": "2.1e+13", "log10_rate_constant_per_s": {"rev-vdW-DF2": [12.9, 13.1, 13.1], "r²SCAN+rVV10": [12.6, 12.8, 13.0], "optB88-vdW": [12.5, 12.7, 12.9], "RPBE": [12.0, 12.3, 12.5], "range": [0.9, 0.8, 0.6], "range_without_RPBE": [0.4, 0.4, 0.2]}}, "backward": {"rev-vdW-DF2_zero_point_change_to_the_top_eV": -0.03, "rev-vdW-DF2_prefactor_over_the_top_at_300_°C_per_s": "1.6e+13", "log10_rate_constant_per_s": {"rev-vdW-DF2": [7.3, 8.4, 9.1], "r²SCAN+rVV10": [6.5, 7.8, 8.7], "optB88-vdW": [7.3, 8.5, 9.3], "RPBE": [7.3, 8.4, 9.2], "range": [0.8, 0.7, 0.6], "range_without_RPBE": [0.8, 0.7, 0.6]}}}, "in_rev-vdW-DF2": {"apart": {"AlHBr*": "Al to 4 Al and 1 Ti; H to 1 Al", "AlBr*": "Al to 4 Al and 1 Ti", "H*": "H to 1 Al and 2 Ti"}, "along_the_path": {"before": {"eV_against_the_top_on_the_structures_mesh": 0.0, "parting_Al1–H3_Å": 1.85, "bonded": "Al to 2 Al and 2 Ti; H to 1 Ti"}, "top": {"eV_against_the_top_on_the_structures_mesh": 0.0, "parting_Al1–H3_Å": 1.85, "bonded": "Al to 2 Al and 2 Ti; H to 1 Ti"}, "after": {"eV_against_the_top_on_the_structures_mesh": -0.57, "parting_Al1–H3_Å": 4.33, "bonded": "Al to 4 Al and 1 Ti; H to 1 Al and 2 Ti"}}, "at_the_top": {"bonds_to_the_slab_Å": {"Al1–Al(s)": [2.61, 2.61], "Al1–Ti(s)": [2.67, 2.78], "H3–Ti(s)": [1.85]}, "own_bonds_Å": {"Al1–Br2": 2.29, "Al1–H3": 1.85}, "bader_charge_e": -0.9, "bader_charges_e": {"Al1": 0.56, "Br2": -0.77, "H3": -0.69}, "work_function_eV": {"clean": 4.29, "with_it": 4.61}, "d_band_centre_of_the_bonded_atoms_when_clean_eV": 1.13, "largest_move_of_a_slab_atom_Å": 0.3, "wavenumbers_cm-1": "25 30 116 127 213 264 441 812 1292", "structure_Å": "Al1 0.00 0.00 1.17; Br2 -0.04 -0.01 3.46; H3 -0.06 -1.78 0.69; Ti(s) -0.01 1.39 -1.23; Ti(s) 0.00 -1.37 -1.12; Al(s) 2.32 0.07 -0.01; Al(s) -2.33 0.07 -0.01"}}, "notes": ["Another path has a saddle in rev-vdW-DF2, at +0.34 eV from this top."], "run_times": ["a search for a fragment's poses with the learned potential PET-MAD (87 atoms): 195 s on 16 vCPUs (Intel Xeon).", "a search for a step's saddles with the learned potential PET-MAD (87 atoms): 1,073 s on 16 vCPUs (Intel Xeon).", "rev-vdW-DF2 search for a saddle and its ends in our DFT code, with the learned potential PET-MAD choosing the steps, 2 runs (87 atoms): 892 to 1,180 s each on 16 vCPUs (AMD EPYC, Intel Xeon).", "rev-vdW-DF2 relaxation of a slab in our DFT code (84 atoms): 24 s on 16 vCPUs (AMD EPYC).", "rev-vdW-DF2 single point on a slab in our DFT code, with a search for lower electronic states, 3 runs (84 to 87 atoms): 22 to 260 s each on 16 vCPUs (AMD EPYC).", "r²SCAN+rVV10 single point on a slab in our DFT code, with a search for lower electronic states, 2 runs (84 to 87 atoms): 85 to 192 s each on 16 vCPUs (AMD EPYC, Intel Xeon).", "optB88-vdW single point on a slab in our DFT code, with a search for lower electronic states, 2 runs (84 to 87 atoms): 35 to 36 s each on 16 vCPUs (AMD EPYC).", "RPBE single point on a slab in our DFT code, with a search for lower electronic states, 2 runs (84 to 87 atoms): 26 to 56 s each on 16 vCPUs (AMD EPYC).", "searches for saddles and their ends with a learned potential, and not DFT (87 atoms): 35 s on one shared H100.", "rev-vdW-DF2 force constants of an adsorbate by finite differences in our DFT code (87 atoms): 242 s on 16 vCPUs (AMD EPYC)."]}